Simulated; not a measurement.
{"material": "NiAl(110) on Zr-ended SrZrO₃(010) (orthorhombic perovskite structure)", "family": "metal films on oxides and halides", "design": {"metal": "NiAl(110)", "substrate": "SrZrO3(010):Zr"}, "interface": "NiAl(110) on Zr-ended SrZrO₃(010) (orthorhombic perovskite structure)", "metal_structure": "caesium chloride", "model": "A clean film on a clean face, at 0 K. It is strained to a common cell with at least six of its atoms to a layer, and never to a smaller one or a multiple of that, even where the two lattices match, so it usually meets the face at many different sites. The work of adhesion is the work to part them, or twice the metal's surface energy if that is less. The contact angle follows from it by the Young–Dupré equation.", "method": "r²SCAN+rVV10 with PAW at 450 eV, in the DFT code. The learned potential PET-MAD searched for the face's reconstruction and the film's placing, and DFT relaxed the lowest that it found, with the ceramic's lower half held and the film's outer layers rigid. There is no dipole correction. Each material's crystal and surface energy, and an insulator's band edges, were calculated once beforehand, and aren't among this design's timed runs.", "check_against_measurements": {"summary": "The work of adhesion was compared with published wetting, mostly read at second hand (Harding 1970, Ogino 1973, Li 1992, Gladkikh 2015, and others). Nearly all is of liquid drops, whose works were divided by 0.78, the median ratio of the liquids' measured tensions to the calculated surface energies. On 46 pairs, changes were 0.73 J/m² off, against 0.84 for predicting none, but changes of substrate alone were no better than predicting none, and Fe, Co and Ni on silica came out about 1 J/m² too low. So the least change is supported only for a change of metal. A single contact angle, fitted to all pairs, does better, at 0.60. Pairs that reacted in the laboratory were left out, though some are allowed here, such as Ti on MgO. The angle was not scored, and the height and the barrier are unchecked. Three pairs that were found later, on Y₂O₃ and BaTiO₃, were missed by 0.4 to 0.6 J/m², and leave those figures nearly as they are. Only 16 of the listed crystals were compared, so the rest are unchecked, as are films of Sb, Bi and compounds.", "properties": {"work of adhesion": {"bar": "missed, with an error in a change of 0.73 J/m² where at most 0.45 was allowed, and 73% of signs right where 80% were needed", "least_change_taken_as_resolved": "0.8 J/m²"}}, "failed": {"a work of adhesion's change between two substrates": "an error in a change of 0.68 J/m², against a bar of 0.45 and 0.60 for predicting no change"}}, "warnings": ["This face's ending names its highest atoms, or an ionic crystal's highest cation, which needn't make up its whole outer plane.", "The film is perfectly ordered, and none of its elements is let gather at a face. Its contact angle is only formal."], "work_of_adhesion_J_per_m2": 1.29, "work_to_part_J_per_m2": 1.29, "work_to_part_before_sides_relax_J_per_m2": 2.01, "work_to_part_by_PET_MAD_J_per_m2": 0.84, "given_back_as_sides_relax_J_per_m2": {"film": 0.21, "ceramic": 0.51}, "contact_angle_degrees": 111, "metal_surface_energy_J_per_m2": 2.0, "ceramic_surface_energy_mean_of_both_faces_J_per_m2": 1.45, "first_layer_above_highest_ceramic_atom_angstrom": 2.17, "first_layer_to_nearest_ceramic_atom": {"Al–Sr": {"least_angstrom": 4.51, "mean_angstrom": 4.79, "film_atoms": 6, "film_atoms_near_the_least": 3, "near_means_within_angstrom": 0.35}, "Al–O": {"least_angstrom": 1.85, "mean_angstrom": 2.49, "film_atoms": 6, "film_atoms_near_the_least": 3, "near_means_within_angstrom": 0.35}, "Al–Zr": {"least_angstrom": 3.01, "mean_angstrom": 3.17, "film_atoms": 6, "film_atoms_near_the_least": 6, "near_means_within_angstrom": 0.35}, "Ni–Sr": {"least_angstrom": 4.9, "mean_angstrom": 5.16, "film_atoms": 6, "film_atoms_near_the_least": 4, "near_means_within_angstrom": 0.35}, "Ni–O": {"least_angstrom": 3.08, "mean_angstrom": 3.28, "film_atoms": 6, "film_atoms_near_the_least": 4, "near_means_within_angstrom": 0.35}, "Ni–Zr": {"least_angstrom": 2.86, "mean_angstrom": 3.36, "film_atoms": 6, "film_atoms_near_the_least": 3, "near_means_within_angstrom": 0.35}}, "in_the_top_angstrom_of_a_cell_of_the_bare_face": "4 O and 2 Zr", "area_angstrom2": 67.3, "film_principal_strains": [0.0108, -0.0391], "angle_as_laid_between_film_shortest_in_plane_bond_and_face_shortest_repeat_degrees": 36.6, "k_mesh": [5, 2, 1], "electron_barrier_with_HSE06_edges_eV": 1.92, "ceramic_HSE06_gap_on_its_mesh_eV": 5.34, "barrier_range_over_the_middle_atoms_eV": 0.51, "barrier_definition": "The bulk's HSE06 conduction edge, lined up on the electrostatic potential at the slab's middle atoms, less the slab's r²SCAN+rVV10 Fermi level. The range is the span of those atoms' line-ups. That span is between single sites of a thin, relaxed slab, and isn't the mean's error. In 173 test designs the innermost atoms alone moved the mean by at most about 0.25 eV.", "bulk_HSE06_and_r2SCAN_edges_seconds_on_16_CPUs": 61, "crystals": ["SrZrO₃ is indexed in Pnma, with a = 5.824 Å, b = 8.187 Å, c = 5.776 Å, as DFT relaxed it. It started from the Crystallography Open Database's entry 1528398, which PET-MAD relaxed first.", "NiAl is indexed in Pm-3m, with a = 2.857 Å, as DFT relaxed it. It started from the Crystallography Open Database's entry 9008802, which PET-MAD relaxed first."], "structure_relaxed_by_PET_MAD": {"cell_angstrom": [[5.776, 0.0, 0.0], [0.0, 11.649, 0.0], [0.0, 0.0, 25.933]], "elements": ["Sr", "Sr", "Sr", "Sr", "O", "O", "O", "O", "O", "O", "O", "O", "Zr", "Zr", "Zr", "Zr", "O", "O", "O", "O", "Sr", "Sr", "Sr", "Sr", "O", "O", "O", "O", "O", "O", "O", "O", "Zr", "Zr", "Zr", "Zr", "O", "O", "O", "O", "Al", "Al", "Al", "Al", "Al", "Al", "Ni", "Ni", "Ni", "Ni", "Ni", "Ni", "Al", "Al", "Al", "Al", "Al", "Al", "Ni", "Ni", "Ni", "Ni", "Ni", "Ni", "Al", "Al", "Al", "Al", "Al", "Al", "Ni", "Ni", "Ni", "Ni", "Ni", "Ni", "Al", "Al", "Al", "Al", "Al", "Al", "Ni", "Ni", "Ni", "Ni", "Ni", "Ni"], "positions_angstrom": [[2.988, 0.253, 5.641], [2.988, 6.077, 5.641], [5.677, 3.165, 5.641], [5.677, 8.989, 5.641], [3.299, 2.742, 5.5], [3.299, 8.567, 5.5], [5.365, 5.655, 5.5], [5.365, 11.479, 5.5], [1.693, 4.632, 7.201], [1.693, 10.456, 7.201], [1.195, 1.72, 7.201], [1.195, 7.544, 7.201], [2.882, 2.943, 7.485], [2.882, 8.767, 7.485], [0.006, 0.031, 7.485], [0.006, 5.855, 7.485], [4.122, 1.245, 7.846], [4.122, 7.069, 7.846], [4.542, 4.157, 7.846], [4.542, 9.982, 7.846], [2.896, 5.65, 9.583], [2.932, 11.612, 9.689], [5.741, 2.829, 9.661], [5.824, 8.816, 9.615], [2.466, 2.948, 9.704], [2.5, 9.102, 9.536], [0.426, 0.015, 9.703], [0.415, 5.472, 9.518], [4.388, 4.348, 11.23], [4.339, 10.148, 11.247], [4.333, 1.432, 11.398], [4.354, 7.253, 10.904], [-0.075, 11.549, 11.728], [0.003, 5.906, 11.444], [2.984, 2.982, 11.719], [2.926, 8.585, 11.461], [1.456, 1.451, 12.072], [1.473, 7.254, 11.102], [1.572, 4.631, 12.107], [1.38, 9.926, 12.086], [4.359, 13.114, 14.308], [4.374, 9.225, 14.336], [4.344, 17.005, 14.345], [7.239, 13.108, 13.934], [7.124, 9.351, 13.871], [7.378, 16.884, 13.878], [5.774, 15.063, 14.546], [5.75, 11.232, 14.543], [5.865, 7.219, 14.376], [2.964, 14.99, 14.541], [2.945, 11.168, 14.549], [2.855, 7.366, 14.374], [4.372, 15.06, 16.45], [4.346, 11.168, 16.452], [4.359, 7.29, 16.356], [7.242, 15.056, 16.399], [7.252, 11.17, 16.399], [7.248, 7.291, 16.355], [5.816, 13.109, 16.414], [5.822, 9.228, 16.364], [5.819, 17.003, 16.404], [2.903, 13.118, 16.416], [2.902, 9.225, 16.407], [2.897, 16.999, 16.365], [4.36, 13.114, 18.412], [4.36, 9.231, 18.412], [4.36, 16.997, 18.412], [7.248, 13.114, 18.412], [7.248, 9.231, 18.412], [7.248, 16.997, 18.412], [5.804, 15.056, 18.412], [5.804, 11.173, 18.412], [5.804, 7.29, 18.412], [2.916, 15.056, 18.412], [2.916, 11.173, 18.412], [2.916, 7.29, 18.412], [4.36, 15.056, 20.433], [4.36, 11.173, 20.433], [4.36, 7.29, 20.433], [7.248, 15.056, 20.433], [7.248, 11.173, 20.433], [7.248, 7.29, 20.433], [5.804, 13.114, 20.433], [5.804, 9.231, 20.433], [5.804, 16.997, 20.433], [2.916, 13.114, 20.433], [2.916, 9.231, 20.433], [2.916, 16.997, 20.433]]}, "structure_relaxed_by_DFT": {"cell_angstrom": [[5.776, 0.0, 0.0], [0.0, 11.649, 0.0], [0.0, 0.0, 25.933]], "elements": ["Sr", "Sr", "Sr", "Sr", "O", "O", "O", "O", "O", "O", "O", "O", "Zr", "Zr", "Zr", "Zr", "O", "O", "O", "O", "Sr", "Sr", "Sr", "Sr", "O", "O", "O", "O", "O", "O", "O", "O", "Zr", "Zr", "Zr", "Zr", "O", "O", "O", "O", "Al", "Al", "Al", "Al", "Al", "Al", "Ni", "Ni", "Ni", "Ni", "Ni", "Ni", "Al", "Al", "Al", "Al", "Al", "Al", "Ni", "Ni", "Ni", "Ni", "Ni", "Ni", "Al", "Al", "Al", "Al", "Al", "Al", "Ni", "Ni", "Ni", "Ni", "Ni", "Ni", "Al", "Al", "Al", "Al", "Al", "Al", "Ni", "Ni", "Ni", "Ni", "Ni", "Ni"], "positions_angstrom": [[2.988, 0.253, 5.641], [2.988, 6.077, 5.641], [5.677, 3.165, 5.641], [5.677, 8.989, 5.641], [3.299, 2.742, 5.5], [3.299, 8.567, 5.5], [5.365, 5.655, 5.5], [5.365, 11.479, 5.5], [1.693, 4.632, 7.201], [1.693, 10.456, 7.201], [1.195, 1.72, 7.201], [1.195, 7.544, 7.201], [2.882, 2.943, 7.485], [2.882, 8.767, 7.485], [0.006, 0.031, 7.485], [0.006, 5.855, 7.485], [4.122, 1.245, 7.846], [4.122, 7.069, 7.846], [4.542, 4.157, 7.846], [4.542, 9.982, 7.846], [2.904, 5.641, 9.572], [2.942, 11.607, 9.669], [5.73, 2.821, 9.644], [5.812, 8.793, 9.599], [2.454, 2.929, 9.694], [2.489, 9.109, 9.528], [0.438, 0.026, 9.694], [0.42, 5.445, 9.508], [4.382, 4.336, 11.221], [4.346, 10.141, 11.232], [4.33, 1.423, 11.418], [4.357, 7.244, 10.922], [-0.056, 11.54, 11.701], [0.014, 5.886, 11.42], [2.967, 2.97, 11.696], [2.918, 8.584, 11.432], [1.452, 1.446, 12.103], [1.482, 7.235, 11.069], [1.562, 4.61, 12.124], [1.378, 9.917, 12.093], [4.354, 13.102, 14.278], [4.379, 9.21, 14.318], [4.331, 17.006, 14.325], [7.236, 13.099, 13.955], [7.115, 9.36, 13.874], [7.376, 16.856, 13.891], [5.752, 15.055, 14.543], [5.727, 11.221, 14.542], [5.879, 7.206, 14.38], [2.985, 14.983, 14.542], [2.952, 11.156, 14.548], [2.833, 7.364, 14.379], [4.366, 15.055, 16.436], [4.345, 11.16, 16.436], [4.356, 7.283, 16.322], [7.244, 15.047, 16.354], [7.242, 11.167, 16.358], [7.244, 7.284, 16.332], [5.806, 13.11, 16.398], [5.816, 9.218, 16.359], [5.817, 16.997, 16.374], [2.905, 13.103, 16.402], [2.895, 9.218, 16.376], [2.893, 16.996, 16.357], [4.356, 13.108, 18.383], [4.356, 9.226, 18.383], [4.356, 16.991, 18.383], [7.244, 13.108, 18.383], [7.244, 9.226, 18.383], [7.244, 16.991, 18.383], [5.8, 15.05, 18.383], [5.8, 11.167, 18.383], [5.8, 7.284, 18.383], [2.912, 15.05, 18.383], [2.912, 11.167, 18.383], [2.912, 7.284, 18.383], [4.356, 15.05, 20.404], [4.356, 11.167, 20.404], [4.356, 7.284, 20.404], [7.244, 15.05, 20.404], [7.244, 11.167, 20.404], [7.244, 7.284, 20.404], [5.8, 13.108, 20.404], [5.8, 9.226, 20.404], [5.8, 16.991, 20.404], [2.912, 13.108, 20.404], [2.912, 9.226, 20.404], [2.912, 16.991, 20.404]]}, "notes_on_the_results": {"warnings": ["The ceramic's top, from which the height is taken, is at its highest O, and 0.28 Å above the bare face's. Of the atoms in its outer 1 Å, 4 of 8 O have risen by 0.11 to 0.28 Å, 2 of 4 Zr have risen by 0.16 to 0.17 Å, 2 of 8 O have sunk by 0.39 to 0.77 Å and 1 of 4 Zr has sunk by 0.11 Å. The rest have kept their heights within 0.1 Å."]}, "run_times": ["search of a film's placings with PET-MAD (88 atoms): 101 s on 16 vCPUs (AMD EPYC).", "r²SCAN+rVV10 relaxation of a slab, 5 runs (40 to 88 atoms): 47 to 342 s each on 16 vCPUs (AMD EPYC, Intel Xeon).", "r²SCAN+rVV10 levels of a slab (88 atoms): 53 s on 16 vCPUs (AMD EPYC)."]}